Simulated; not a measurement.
{"formula": "La3FeSn", "space_group": "Pm-3m", "property": "relaxed structure and formation energy", "method": {"name": "r²SCAN", "program": "dft", "known_error": "On alloys and other crystals with few anions or none in our tests, it missed measured formation enthalpies by 0.05 eV per atom and volumes by 1.5% on average. Its competing phases and elements may have used any of our builds. Put on one zero, their energies agreed within 0.13 meV per atom in nine of ten, but about one magnetic run in fifty ended in another state."}, "notes": ["A learned potential took the relaxation's first steps, and DFT finished it. No distortion of lower symmetry was looked for, except any that an order of spins or orbitals brings, so the crystal may be unstable against one.", "The values with spin–orbit coupling rest on a further run, with no atom moved. All the others leave it out.", "The hull is built from a list of measured and predicted phases of these elements, in the same method. Most of those were relaxed by a learned potential and then loosely by DFT, which in a few left the potential's cell as it was.", "In our tests the cohesive energies of 22 transition metals missed by 0.4 eV per atom on average, and a compound carries its elements' errors in proportion.", "The states at the Fermi level are averaged over about 0.1 eV.", "The formation energy is relative to double hcp La, ferromagnetic bcc Fe and grey Sn.", "r²SCAN puts the magnetic metals Cr, Fe and Co too low in energy beside many of their compounds, so one that has been made can seem unstable, most of all where that element is among its competing phases. In our tests, the formation energies of CoSb, Co₂P, Zr₂Co, HfCo₂, FeGe, FeSi and Cr₃Si lay about 0.1 to 0.2 eV per atom above measured ones, but those of Pt's alloys with Cr or Fe (CrPt₃, FePt, FePt₃ and Fe₃Pt) lay about as far below. r²SCAN puts grey tin, the reference for Sn, about 0.1 eV per atom too far below white tin, the metal (against the real difference in Mehl et al., arXiv:2010.07168). So a metal's formation energy can be about 0.1 eV too high for each Sn atom, as our fit to measured intermetallics also finds, with a wide scatter. That changes its energy above the hull only where elemental Sn is a competing phase."], "values": {"formation_energy_eV_per_atom": -0.343, "energy_above_hull_meV_per_atom": 102, "cohesive_energy_eV_per_atom": 4.29, "band_gap_eV": 0.0, "states_at_fermi_level_per_eV_per_atom": 0.45, "unenhanced_sommerfeld_coefficient_mJ_per_K2_per_mol_of_atoms": 1.07, "density_g_per_cm3": 6.87, "volume_Å3_per_atom": 28.59, "magnetic_order": "none", "formation_energy_with_spin_orbit_eV_per_atom": -0.342, "band_gap_with_spin_orbit_eV": 0.0, "states_at_fermi_level_with_spin_orbit_per_eV_per_atom": 0.46, "dimensions_of_bonding": 3, "is_polar": false, "nearest_neighbours_Å": {"La–Fe": 2.61, "La–Sn": 3.7}, "neighbours": {"La": "2 Fe at 2.61 Å (180° apart), 8 La at 3.70 Å and 4 Sn at 3.70 Å", "Fe": "6 La at 2.61 Å [octahedron]", "Sn": "12 La at 3.70 Å [cuboctahedron]"}, "lowest_mixture_of_other_formulas": [{"formula": "La3Sn", "space_group": "Pm-3m", "share_of_atoms": 0.8, "formation_energy_eV_per_atom": -0.556, "structure_is_from": "the Materials Project"}, {"formula": "Fe", "share_of_atoms": 0.2}], "energy_above_that_mixture_meV_per_atom": 102}, "structure": {"cell": {"a": 5.229}, "sites": [["La", "3c", 0, 0.5, 0.5], ["Fe", "1b", 0.5, 0.5, 0.5], ["Sn", "1a", 0, 0, 0]], "relaxed_in": "r²SCAN", "before_relaxation": {"source": "a calculated one from the Alexandria database", "space_group": "Pm-3m", "cell": {"a": 5.249}, "sites": [["La", "3c", 0, 0.5, 0.5], ["Fe", "1b", 0.5, 0.5, 0.5], ["Sn", "1a", 0, 0, 0]]}}, "notes_on_the_results": {"notes": ["Another structure of this formula, one from OQMD in space group Pm, lies 7 meV per atom below the crystal. That structure has a formation energy of −0.350 eV per atom and 28.9 Å³ per atom, and is listed with 5 atoms in its primitive cell. On its own mesh of k-points, that structure's gap is zero in r²SCAN.", "No lower state came from starting with parallel or opposed spins."]}, "run_times": {"relaxation_and_ground_state": ["The learned potential PET-OMat, first guess at the structure, which DFT may not use (5 atoms): 10 s on 4 vCPUs (AMD EPYC).", "r²SCAN single point, 15 runs: from 6 s (5 atoms, 500 k-points, light settings) to 30 s (10 atoms, 216 k-points, spin-polarised, light settings) on 4 vCPUs (AMD EPYC), summing to 3.2 min.", "r²SCAN relaxation (5 atoms, 256 k-points, 2 steps): 7 s on 4 vCPUs (AMD EPYC).", "r²SCAN single point with band energies (5 atoms, 500 k-points, bands at 78 k-points): 10 s on 4 vCPUs (AMD EPYC).", "r²SCAN single point with density of states (5 atoms, 128 k-points, 1,024-point k-mesh for the density of states): 10 s on 4 vCPUs (AMD EPYC).", "r²SCAN+SOC single point with density of states (5 atoms, 128 k-points, 1,024-point k-mesh for the density of states): 8 s on 16 vCPUs (AMD EPYC).", "Together these used 17 vCPU-minutes."]}}